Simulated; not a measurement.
{"formula": "TaNbW2S8", "space_group": "Pmm2", "property": "electric field gradients and quadrupole couplings", "method": {"name": "r²SCAN+rVV10", "program": "dft", "known_error": "In our tests on 74 crystals, 83 quadrupole couplings of various elements lay typically 10% from the measured ones, and within 25% four times in five, though small ones can be far off."}, "notes": ["The gradients are for atoms at rest. Vzz is the tensor's principal value of largest size. A coupling is the size of eQVzz/h, for the isotope's tabulated quadrupole moment Q (Stone, IAEA, INDC(NDS)-0833, 2021). A site's number counts its element's sites in the structure's order.", "Spin–orbit coupling is left out, which can move the gradients at and beside Ta and W. In our tests it moved some heavy elements' by next to nothing, and Bi's in Bi₂Se₃ by over half.", "We haven't compared a gradient at W1 and W2 with measurement, so the known error doesn't cover it."], "caution": "Some of these results are doubtful; see the notes after them.", "values": {"sites": {"Ta": {"Vzz_1e21_V_per_m2": -14.8, "asymmetry": 0.15, "isotope": "181Ta", "quadrupole_coupling_size_MHz": 1134, "highest_NQR_line_MHz": 243}, "Nb": {"Vzz_1e21_V_per_m2": -5.77, "asymmetry": 0.01, "Vzz_axis": "along b", "isotope": "93Nb", "quadrupole_coupling_size_MHz": 44.6, "highest_NQR_line_MHz": 7.43}, "W1": {"Vzz_1e21_V_per_m2": -16.3, "asymmetry": 0.07}, "W2": {"Vzz_1e21_V_per_m2": -16.7, "asymmetry": 0.08}, "S1": {"Vzz_1e21_V_per_m2": -5.41, "asymmetry": 0.6, "isotope": "33S", "quadrupole_coupling_size_MHz": 9.08, "highest_NQR_line_MHz": 4.81}, "S2": {"Vzz_1e21_V_per_m2": -5.48, "asymmetry": 0.51, "isotope": "33S", "quadrupole_coupling_size_MHz": 9.19, "highest_NQR_line_MHz": 4.8}, "S3": {"Vzz_1e21_V_per_m2": 3.83, "asymmetry": 0.68, "isotope": "33S", "quadrupole_coupling_size_MHz": 6.42, "highest_NQR_line_MHz": 3.45}, "S4": {"Vzz_1e21_V_per_m2": 3.58, "asymmetry": 0.81, "isotope": "33S", "quadrupole_coupling_size_MHz": 6.01, "highest_NQR_line_MHz": 3.32}}}, "structure": {"cell": {"a": 3.257, "b": 12.291, "c": 5.651}, "sites": [["Ta", "1a", 0, 0, 0], ["Nb", "1b", 0, 0.5, 0.3455], ["W", "1c", 0.5, 0, 0.508], ["W", "1d", 0.5, 0.5, 0.8352], ["S", "2g", 0, 0.1245, 0.3423], ["S", "2g", 0, 0.3757, 1.001], ["S", "2h", 0.5, 0.127, 0.8344], ["S", "2h", 0.5, 0.3725, 0.5117]], "relaxed_in": "r²SCAN+rVV10", "starting_structure": "a calculated one, made by putting other elements into a structure from the Materials Project or the Crystallography Open Database and relaxing it with the learned potential PET-OMat"}, "ground_state": {"method": "r²SCAN+rVV10", "program": "dft", "energy_above_hull_meV_per_atom": 15, "magnetic_order": "none"}, "notes_on_the_results": {"notes": ["By Löwdin's projections, Nb's d orbitals hold 4.10 electrons, and dxy + dx²−y² − (dxz + dyz)/2 − dz² is +0.07, with z along the axis of Vzz. These counts move charge from anions to cations, so they compare only between sites with like neighbours, and to about 0.03 electron. A positive imbalance makes Vzz more positive, but uneven p orbitals, which aren't counted, often outweigh it.", "At Ta, W1, W2, S1, S2, S3 and S4, a coarser mesh of k-points may change the gradient by up to a quarter, or by 0.04 × 10²¹ V/m² where it is small.", "Where the asymmetry is near 1, Vzz's sign and axis say little."]}, "run_times": {"this_property": ["r²SCAN+rVV10 single point with electric field gradients, 2 runs (12 atoms): 14 s (396 k-points) and 21 s (840 k-points) on 16 vCPUs (AMD EPYC).", "r²SCAN+rVV10 single point (12 atoms, 396 k-points): 19 s on 16 vCPUs (AMD EPYC).", "Together these used 14 vCPU-minutes."]}}